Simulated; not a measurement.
{"formula": "Ni2RhSi2", "space_group": "C2/m", "property": "Bader charges", "method": {"name": "r²SCAN, with Bader's analysis of the density", "program": "our DFT code", "known_error": "In our tests on over 100 crystals, our DFT code's and VASP's mean charges of an element differed by 0.01 e in the median, and by about 0.3 e at most, in perchlorates, where our DFT code's match a calculation with all the electrons."}, "notes": ["Sites are numbered by element in the order of the structure's list, and are given only where an element's atoms differ by 0.05 e or more.", "A Bader charge is not an oxidation state: in a salt it's usually smaller, and in an alloy it also counts how the atoms share the space.", "Our own script averages the atoms' charges, and gives any maximum of the density on a bond between two like atoms of a non-metal or metalloid to those atoms.", "Electrons between the atoms, as in an electride, count as an atom's unless the density has a maximum there."], "values": {"mean_charges_e": {"Ni": -0.33, "Rh": -0.62, "Si": 0.64}, "charges_of_unlike_sites_e": {"Ni1": -0.26, "Ni2": -0.4}, "mean_basin_volumes_Å3": {"Ni": 11.2, "Rh": 16.2, "Si": 10.7}}, "structure": {"cell": {"a": 12.027, "b": 2.977, "c": 8.176, "beta": 125.04}, "sites": [["Ni", "4i", 0.0341, 0, 0.1857], ["Ni", "4i", 0.2465, 0, 0.6129], ["Rh", "4i", 0.336, 0, 0.1993], ["Si", "4i", 0.3696, 0, 0.9415], ["Si", "4i", 0.4235, 0, 0.5576]], "relaxed_in": "r²SCAN", "starting_structure": "a calculated one from the Alexandria database"}, "ground_state": {"method": "r²SCAN", "program": "our DFT code", "energy_above_hull_meV_per_atom": 96, "magnetic_order": "none"}, "run_times": {"this_property": ["Our DFT code, r²SCAN single point with Bader charges (10 atoms, 756 k-points): 21 s on 16 vCPUs (AMD EPYC)."]}}